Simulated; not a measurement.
{"formula": "Ca6GaN5", "space_group": "P6_3/mcm", "property": "point defect", "of": {"defect": "La on Ca's site"}, "method": {"name": "HSE06 supercell at one k-point, with the atoms held where r²SCAN left them after a search in PBEsol, and corrected for its size", "program": "VASP 6.6.1, with our DFT code for the band gap and the permittivities, and pydefect 0.10.1 for the correction"}, "notes": ["Charges from +2 to −1 were calculated, in a supercell of 72 atoms whose images lie 10.9 Å apart. There, at one mean-value k-point, away from Γ, VASP relaxed twelve defect structures with PBEsol, and then, with r²SCAN, the best at each charge that the defect held. A relaxation stops, often at its first step in the second functional, once it is predicted to gain under 4 meV more in the first or 8 meV in the second, and that gain is counted. One that runs out of steps may have up to 50 meV left. The size correction (after Kumagai and Oba) uses a static permittivity of 13.4 to 14.7 by axis.", "Only the nearest neighbours are listed, so longer bonds may be left out.", "A shallow level's depth isn't the hybrid's own, since the model takes its mass and permittivity from the study in r²SCAN."], "caution": "Some of these results are doubtful; see the notes after them.", "values": {"host_band_gap_eV": 1.63, "stable_charges": [1, 0], "transition_levels": [{"charges": "+1/0", "above_valence_band_eV": 1.6, "below_conduction_band_eV": 0.03, "kind": "shallow donor"}]}, "structure": {"cell": {"a": 6.287, "c": 12.131}, "sites": [["Ca", "12k", 0.4099, 0, 0.1228], ["Ga", "2a", 0, 0, 0.25], ["N", "4d", "1/3", "2/3", 0], ["N", "6g", 0.7036, 0, 0.25]], "relaxed_in": "r²SCAN", "starting_structure": "a calculated one from the Materials Project"}, "ground_state": {"method": "r²SCAN", "program": "our DFT code", "energy_above_hull_meV_per_atom": 0, "magnetic_order": "none"}, "notes_on_the_results": {"notes": ["VASP then ran HSE06 on two of the defect's structures and on the perfect cell, with the atoms held. Those are the states that were stable in r²SCAN or might become so, with any other spin that lay lowest in PBEsol but that neither of the two could hold, and the hybrid hasn't tested any other charge. The valence-band top is the perfect cell's highest level, moved by r²SCAN's step from its k-point to the true top, and the gap of 1.6 eV is HSE06's by our DFT code.", "As the Fermi level rises through the gap, the defect's charge goes from +1 to 0. (+1/0) is shallow: no deeper state of its electron was found, and a hydrogen-like model with a calculated band mass of 0.39 free-electron masses binds it by roughly 0.026 eV. No negative state was found to be stable in the gap.", "Counting from the valence-band top, the study from r²SCAN's energies, in the same gap, has (+1/0) shallow, about 0.026 eV from the conduction-band bottom by a hydrogen-like model.", "At a charge of +1, it has 5 N at 2.39 to 2.80 Å, where Ca had 5 N at 2.41 to 2.77 Å.", "In HSE06 some of the charge is in a band at a charge of 0, so that state is left out.", "Where La has a partly filled d or f shell, its levels are less sure, since its structures and spins come from semilocal functionals, and a hybrid too can misplace such a shell. At a charge of −1 the extra electrons spread widely from each of the search's usual starting structures that settled in PBEsol, whose conduction band lies too low. So four distorted starting structures were relaxed again at a k-point where that band lies 0.57 eV higher. None gave a settled structure with those electrons localised in the gap. A DX centre isn't ruled out.", "These further numbers aren't settled. A state at a charge of 0 isn't counted, since some of the charge is in a band. If it is counted, then by HSE06's own states, at +1 and 0, (+1/0) lies 0.12 eV inside the conduction band. The energy of so spread an electron depends on the cell. At its one k-point, the perfect crystal's lowest empty level lies 0.45 eV above the conduction-band bottom, and the electron gains up to 0.11 eV by exchange with itself.", "The remaining notes are on the crystal's structure and ground state.", "At its size, the gap in r²SCAN is typically 20 to 40% too narrow, by our tests, and can be under half the real one."], "on_the_method": {"known_error": "Twenty donors' levels were 0.13 eV from measured ones on average, but the eight deeper than 0.1 eV were 0.3 off and the worst 1.2."}}, "run_times": {"this_property": ["Our DFT code, r²SCAN single point (24 atoms, 32 k-points): 11 s on 4 vCPUs (AMD EPYC).", "Our DFT code, HSE06 single point with band energies (24 atoms, 75 k-points, bands at 1 k-point): 2.5 min on 16 vCPUs (AMD EPYC).", "Our DFT code, r²SCAN single point with band energies (24 atoms, 75 k-points, bands at 4 k-points): 15 s on 4 vCPUs (AMD EPYC).", "Our DFT code, r²SCAN DFPT Γ-point phonons, permittivity and Born charges with their ground state (24 atoms, 75 k-points, further k-points of its own for the field's response): 82 s on 16 vCPUs (AMD EPYC).", "pydefect, finite-size charge corrections, 13 runs: 2 to 3 s each on 4 vCPUs (AMD EPYC), summing to 31 s.", "Its runs, timed or not, include those on the perfect crystal, and the semilocal search for the defect's structures."]}}